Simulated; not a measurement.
{"formula": "PuHBrCl", "space_group": "R3m", "property": "magnetic ground state among collinear orders", "method": {"name": "r²SCAN+rVV10", "program": "dft", "known_error": "On compounds of Ce, Yb and the actinides in our tests, it told rightly whether a magnet has a net moment or is an antiferromagnet in 29 of 41, and gave moments to 30 of 43 that have no magnetic order."}, "notes": ["The moments are spins alone, and a site's is that within a sphere whose radius is about 0.4 of its atom's shortest bond.", "The values with spin–orbit coupling rest on a further run, with no atom moved and the spins started along c. All the others leave it out. A small change in an actinide's spin doesn't show that the coupling matters little.", "A partly filled 5f shell has several states in r²SCAN, and a calculation can end in one that is up to 0.1 eV per atom above the lowest, with another gap and another ranking of the magnetic orders.", "The moments on plutonium are the spins alone, without the orbital moment, which opposes the spin and is usually as large or larger. The real moments on plutonium, and their order, may be quite different, or they may vanish. With five 5f electrons plutonium's real moment is about 1 μB at most, and with six it is zero, so a larger spin here doesn't mean a larger real moment.", "r²SCAN puts the filled 5f levels of plutonium too high and the empty ones too low, so the real gap may be much wider than r²SCAN's, as it was by 1.5 to 2 eV in our tests of three dioxides.", "With spin–orbit coupling a gap in r²SCAN+rVV10 is usually too narrow, so it needn't be nearer the real one than the gap without.", "The nearest spins form triangles, whose three spins can't all be opposed. So a non-collinear order, which this search leaves out, may be lower."], "caution": "Some of these results are doubtful; see the notes after them.", "values": {"magnetic_order": "antiferromagnetic", "kind_of_order_is_decided_in_this_method": true, "net_moment_μB_per_formula_unit": 0.0, "site_moments_μB": {"Pu": [4.28, -4.28]}, "with_spin_orbit": {"sizes_of_spin_moments_μB": {"Pu": 4.1}}, "without_it_on_the_same_k_points": {"sizes_of_spin_moments_μB": {"Pu": 4.28}}, "list_of_orders_from_another_structure_or_filling": [{"order": "the ground state's order (spins opposed in 2/3 of the Pu–Pu pairs at 3.87 Å, 1/3 at 6.71 Å and 1/3 at 7.12 Å)", "energy_meV_per_magnetic_atom": -75}, {"order": "spins opposed in 2/3 of the Pu–Pu pairs at 3.87 Å, 2/3 at 6.71 Å and 1/3 at 7.12 Å", "energy_meV_per_magnetic_atom": -35}, {"order": "spins opposed in 2/3 of the Pu–Pu pairs at 3.87 Å, 2/3 at 6.71 Å and 2/3 at 7.12 Å", "energy_meV_per_magnetic_atom": -35}, {"order": "parallel spins", "energy_meV_per_magnetic_atom": 0}]}, "structure": {"cell": {"a": 3.905, "c": 20.145}, "sites": [["Pu", "3a", 0, 0, 0], ["H", "3a", 0, 0, 0.3356], ["Br", "3a", 0, 0, 0.7641], ["Cl", "3a", 0, 0, 0.5805]], "relaxed_in": "r²SCAN+rVV10", "starting_structure": "a calculated one from the Alexandria database"}, "ground_state": {"method": "r²SCAN+rVV10", "program": "dft", "energy_above_hull_meV_per_atom": 0}, "notes_on_the_results": {"notes": ["By their coarse meshes of k-points, the list's energies can be several meV off.", "Spins are opposed in 2/3 of the Pu–Pu pairs at 3.91 Å. The spins form (110) layers 2.0 Å apart, two up and two down.", "This is the lowest state found from 13 collinear starts. The list's distances and energies, per Pu, are from rougher runs with fewer k-points, on the structure to which parallel spins first relaxed. With the two compared states relaxed and with the full k-points, this state lies 4.3 meV per Pu below parallel spins. The list leaves out further states, from +0.3 up. In the list, the state at 0 is a metal.", "Parallel spins gain 77 meV per Pu on leaving the crystal's symmetry, under which the electrons share a degenerate level's orbitals equally. That comes from filling some of those orbitals rather than others, together with the distortion, and mostly from the filling if the atoms hardly move. The comparison of the orders allows for it.", "Spin–orbit coupling, which the search of orders leaves out, splits an f shell's levels by itself, so the real crystal may gain nothing by distorting.", "In its magnetic order, a distortion shifts atoms by up to 0.02 Å, which is averaged out in the structure that is given. Before that averaging, Pu has 3 H (1 at 2.24, 1 at 2.26 and 1 at 2.27 Å).", "The list is from before parallel spins gained 77 meV per Pu, so its differences hold much of that gain, and aren't couplings of the spins."]}}